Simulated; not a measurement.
{"formula": "Ca2Co2As2N", "space_group": "C2/m", "property": "magnetic moments under pressure", "method": {"name": "r²SCAN, from cells of slightly less and more volume with the shape and atoms relaxed, at 0 K", "program": "dft", "known_error": "In our tests of r²SCAN on three strongly magnetic metals, the net moment's fall with pressure was within 12% of the measured one in two of them, but three times too small in YFe₂, and in 29 crystals whose d ln m/d ln V was 1 or more, another meta-GGA found no magnetic order in half, and typically differed by a factor of two in the rest."}, "notes": ["The remaining notes are on the crystal's structure and ground state.", "A non-collinear magnetic order, of which none was calculated, may be lower.", "r²SCAN can give a metal moments that are too large, or that the real one lacks, and can choose the wrong order."], "caution": "The crystal's structure or ground state is in some doubt; see the notes after the results.", "values": {"log_moment_slope_with_log_volume": 1.76, "hydrostatic_bulk_modulus_GPa": 69.9}, "structure": {"cell": {"a": 10.981, "b": 3.791, "c": 6.823, "beta": 123.73}, "sites": [["Ca", "4i", 0.4456, 0, 0.7101], ["Co", "4i", 0.1809, 0, 0.0633], ["As", "4i", 0.1789, 0, 0.7166], ["N", "2a", 0, 0, 0]], "relaxed_in": "r²SCAN", "starting_structure": "a calculated one from the Alexandria database"}, "ground_state": {"method": "r²SCAN", "program": "dft", "energy_above_hull_meV_per_atom": 9, "magnetic_order": "antiferromagnetic"}, "notes_on_the_results": {"notes": ["With 2% less and more volume (steps of 0.02 in ln V), and the shape and atoms relaxed, in the same magnetic order, the pressure changes by +1.47 and −1.33 GPa, which is a bulk modulus of 69.9 GPa. Each 1% of volume changes a by 0.28%, b by 0.17% and c by 0.34%, and the angles too.", "The integral of the spin density's size, which is 0.50 μB per atom, changes by −3.53% when squeezed and by +3.52% when stretched, so d ln m/d ln V is 1.76.", "The remaining notes are on the crystal's structure and ground state.", "In its magnetic order, a distortion strains the crystal by up to 0.8% and shifts atoms by up to 0.04 Å, which is averaged out in the structure that is given."]}, "run_times": {"this_property": ["r²SCAN relaxation in a fixed cell, 9 runs (14 atoms, 384 k-points, spin-polarised): from 73 s (2 steps) to 2.1 min (5 steps) on 16 vCPUs (AMD EPYC), summing to 15 min."]}}